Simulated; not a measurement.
{"formula": "Sr3CaSe4", "space_group": "Cmmm", "property": "Seebeck coefficient against doping and temperature", "of": {"carriers": "electrons"}, "method": {"name": "Boltzmann equation at a constant relaxation time, on HSE06's bands with spin–orbit coupling, as our own script fitted them to its levels and r²SCAN's", "program": "The DFT code and BoltzTraP2 26.3.1", "known_error": "In our only tests with gaps over 1 eV in r²SCAN, on three oxides and TiCoSb, whose gaps reach 2.2 eV, it fell short of all 14 measured coefficients, typically by a third."}, "notes": ["BoltzTraP2 interpolated the bands from 216 k-points that symmetry leaves distinct, and misses further points near the edges by about 2 meV.", "Each mass is that of one parabolic band with as many electrons and the same conductivity or Seebeck coefficient.", "The values without an axis are for grains of all orientations side by side.", "While one sign of carrier conducts, the coefficient depends on how the relaxation time changes with energy, and not on its length. The second set of values has scattering in proportion to the density of states, which in doped crystals missed measurements by more, nearly always falling short, and sometimes had the wrong sign.", "The highest power factor is sought among the dopings of 10¹⁷ to 10²¹ per cm³ that give the coefficient the carriers' own sign, and leave the Fermi level within 0.5 eV of the gap.", "Doping only moves the Fermi level in the static crystal's bands, which is crude at 10²¹ per cm³. Phonon drag and polarons are left out, and whether the crystal can be so doped or so heated isn't calculated.", "The remaining notes are on the crystal's structure and ground state.", "The gap in r²SCAN+rVV10 is typically 20 to 30% too narrow, by our tests."], "values": {"net_doping_per_cm3": [1e+18, 1e+19, 1e+20, 1e+21], "seebeck_coefficient_microvolt_per_K": {"300 K": [-488, -293, -119, -29], "600 K": [-578, -381, -192, -59], "900 K": [-631, -433, -240, -86]}, "seebeck_coefficient_with_scattering_by_density_of_states_microvolt_per_K": {"300 K": [-428, -239, -87, -16], "600 K": [-527, -331, -150, -35], "900 K": [-581, -384, -195, -55]}, "seebeck_coefficient_by_axis_microvolt_per_K": {"a": {"300 K": [-490, -294, -120, -28], "600 K": [-579, -382, -193, -57], "900 K": [-631, -433, -240, -85]}, "b": {"300 K": [-484, -290, -118, -30], "600 K": [-576, -379, -191, -59], "900 K": [-630, -432, -240, -86]}, "c": {"300 K": [-490, -294, -120, -30], "600 K": [-579, -381, -192, -59], "900 K": [-632, -434, -241, -87]}}, "conductivity_over_relaxation_time_1e18_per_ohm_m_s": {"300 K": [0.071, 0.71, 7.1, 65], "600 K": [0.07, 0.7, 7.0, 65], "900 K": [0.069, 0.69, 6.9, 65]}, "conductivity_over_relaxation_time_by_axis_1e18_per_ohm_m_s": {"a": {"300 K": [0.07, 0.7, 7.1, 65], "600 K": [0.07, 0.7, 7.0, 65], "900 K": [0.069, 0.69, 6.9, 65]}, "b": {"300 K": [0.073, 0.73, 7.2, 66], "600 K": [0.072, 0.72, 7.1, 66], "900 K": [0.07, 0.7, 7.0, 65]}, "c": {"300 K": [0.069, 0.69, 7.0, 65], "600 K": [0.069, 0.69, 6.9, 65], "900 K": [0.069, 0.68, 6.8, 65]}}, "fermi_level_above_the_conduction_band_bottom_eV": {"300 K": [-0.08, -0.01, 0.08, 0.37], "600 K": [-0.21, -0.09, 0.05, 0.36], "900 K": [-0.37, -0.19, 0.01, 0.35]}, "conductivity_mass_in_electron_masses": {"300 K": [0.4, 0.4, 0.4, 0.43], "600 K": [0.4, 0.4, 0.4, 0.43], "900 K": [0.41, 0.41, 0.41, 0.43]}, "seebeck_mass_in_electron_masses": {"300 K": [0.96, 0.96, 0.96, 0.97], "600 K": [0.96, 0.96, 0.96, 0.99], "900 K": [0.97, 0.97, 0.97, 1.0]}, "highest_power_factor_over_relaxation_time_1e10_W_per_m_K2_s": {"300 K": 10, "600 K": 28, "900 K": 51}, "doping_at_that_power_factor_per_cm3": {"300 K": 8e+19, "600 K": 2e+20, "900 K": 4e+20}, "seebeck_coefficient_at_that_power_factor_microvolt_per_K": {"300 K": -132, "600 K": -134, "900 K": -133}, "gap_of_these_bands_eV": 2.88}, "structure": {"cell": {"a": 8.717, "b": 12.323, "c": 4.357}, "sites": [["Sr", "2a", 0, 0, 0], ["Sr", "4f", 0.25, 0.25, 0.5], ["Ca", "2b", 0.5, 0, 0], ["Se", "4h", 0.2585, 0, 0.5], ["Se", "4i", 0, 0.2544, 0]], "relaxed_in": "r²SCAN+rVV10", "starting_structure": "a calculated one from the Alexandria database"}, "ground_state": {"method": "r²SCAN+rVV10", "program": "dft", "energy_above_hull_meV_per_atom": 12, "magnetic_order": "none"}, "notes_on_the_results": {"notes": ["The bands are r²SCAN's, corrected by a fit to HSE06's own levels at 44 k-points. Near the edges the fit misses a point that is left out of it by about 2 meV, on average.", "The bands have a gap of 2.88 eV, against a gap of 2.46 eV in r²SCAN with spin–orbit coupling.", "Within 0.3 eV of their bottom, the conduction bands have minima at the zone-boundary point k = (0, 1, 0.5) (one valley, shared by 2 bands) and at Γ (one valley, 0.01 eV higher). Here k is in the reciprocal axes of the conventional cell. Valleys with a barrier of under 15 meV between them count as one."]}, "run_times": {"this_property": ["r²SCAN single point, 2 runs (8 atoms): 7 s (54 k-points) and 12 s (180 k-points) on 4 vCPUs (AMD EPYC).", "r²SCAN single point with band energies, 2 runs (8 atoms, 54 k-points): 18 s (bands at 31 k-points) and 25 s (bands at 72 k-points) on 4 vCPUs (AMD EPYC).", "r²SCAN+SOC single point with band energies, 4 runs (8 atoms, 54 k-points): from 4 s (bands at 8 k-points) to 45 s (bands at 117 k-points) on 16 vCPUs, summing to 1.9 min.", "Gaussian-process model of a hybrid's correction to the bands, 3 runs: 1 to 2 s each on 4 vCPUs (AMD EPYC), summing to 4 s.", "HSE06+SOC single point with band energies, 2 runs (8 atoms, 16 k-points, light settings): 50 s (bands at 20 k-points) and 1.9 min (bands at 16 k-points) on 16 vCPUs.", "BoltzTraP2, band interpolation and Boltzmann transport (8 atoms, 8 bands, 216 irreducible k-points): 4 s on 4 vCPUs (AMD EPYC).", "BoltzTraP2, band interpolation and search for valleys (8 atoms, 8 bands, 216 irreducible k-points): 2 s on 4 vCPUs (AMD EPYC).", "Together these used 79 vCPU-minutes."]}}